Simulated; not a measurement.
{"formula": "BaCaHfSnO6", "space_group": "F-43m", "property": "electric field gradients and quadrupole couplings", "method": {"name": "r²SCAN", "program": "dft", "known_error": "In our tests on 74 crystals, 83 quadrupole couplings of various elements lay typically 10% from the measured ones, and within 25% four times in five, though small ones can be far off."}, "notes": ["The gradients are for atoms at rest. Vzz is the tensor's principal value of largest size. A coupling is the size of eQVzz/h, for the isotope's tabulated quadrupole moment Q (Stone, IAEA, INDC(NDS)-0833, 2021).", "Spin–orbit coupling is left out, which can move the gradients at and beside Hf and Sn. In our tests it moved some heavy elements' by next to nothing, and Bi's in Bi₂Se₃ by over half.", "The remaining notes are on the crystal's structure and ground state.", "The gap in r²SCAN is typically 20 to 30% too narrow, by our tests."], "values": {"sites": {"Ba": {"Vzz_1e21_V_per_m2": 0.0}, "Ca": {"Vzz_1e21_V_per_m2": 0.0}, "Hf": {"Vzz_1e21_V_per_m2": 0.0}, "Sn": {"Vzz_1e21_V_per_m2": 0.0}, "O": {"Vzz_1e21_V_per_m2": 3.98, "asymmetry": 0.69, "Vzz_axis": "along ⟨100⟩ (along its bonds to Hf and Sn)", "isotope": "17O", "quadrupole_coupling_size_MHz": 2.46, "highest_NQR_line_MHz": 0.686}}}, "structure": {"cell": {"a": 8.205}, "sites": [["Ba", "4a", 0, 0, 0], ["Ca", "4b", 0.5, 0.5, 0.5], ["Hf", "4c", 0.25, 0.25, 0.25], ["Sn", "4d", 0.75, 0.75, 0.75], ["O", "24g", -0.0009, 0.25, 0.25]], "relaxed_in": "r²SCAN", "starting_structure": "a calculated one from the Alexandria database"}, "ground_state": {"method": "r²SCAN", "program": "dft", "energy_above_hull_meV_per_atom": 90, "magnetic_order": "none"}, "notes_on_the_results": {"notes": ["By Löwdin's projections, O's p orbital along the axis of Vzz holds 1.60 electrons, and the two across it 1.73 each on average. These counts move charge from anions to cations, so they compare only between sites with like neighbours, and to about 0.03 electron. In our tests an imbalance of under 0.2 electron followed the gradient poorly."]}, "run_times": {"this_property": ["r²SCAN single point with electric field gradients (10 atoms, 7×7×7 k-mesh): 8 s on 4 vCPUs (AMD EPYC).", "r²SCAN single point (10 atoms, 7×7×7 k-mesh): 10 s on 4 vCPUs (AMD EPYC).", "Together these used 72 vCPU-seconds."]}}